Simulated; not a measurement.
{"formula": "Er7FeI12", "space_group": "R-3", "property": "orbital make-up of the electronic states", "method": {"name": "r²SCAN+rVV10, with Löwdin's projections of the states", "program": "our DFT code", "known_error": "In our tests on 61 crystals, our DFT code and VASP agreed within 0.05 eV on a centre and 1 point on a share nine times in ten, but another choice of orbitals often changes a share by 10 to 60% of itself, and typically moves a centre by 0.1 eV, or by 0.3 for an early metal's d and 0.7 for a metal's p."}, "notes": ["Our DFT code projects the states on free atoms' orbitals, made orthogonal by Löwdin's method, and our own script averages over energy, so counts and shares are approximate.", "A shell's centre is the mean energy of the middle 80% of its filled states, over all its element's atoms, and its marks are the means around their 10% and 90% points. Its count includes its share of the bonds, so a formally empty shell has one too.", "Energies are from the valence-band top, and states are counted down to −12 eV, or −17 for Er 5d and I 5p. A shell may have gaps between its marks, so its centre is a mean and needn't be a level. Weight in a distant band can pull a mark far out, and the centre too.", "The shares of the highest filled and the lowest empty state are means over any states that are degenerate with them. Those within 0.3 eV can differ, since a flatter band nearby can outweigh that state.", "The rest of the states lies in shells that aren't named, such as most elements' outer s, or in no orbital, as between the atoms. Most metals' empty p shells aren't projected on, so their neighbours' counts and shares take in part of that weight.", "The d shell of Er is wide enough to take in part of the neighbours' states, so its weight in the filled states can be too high.", "These states are calculated without spin–orbit coupling, which would split I 5p, and could mix or swap the make-up of the band edges.", "The remaining notes are on the crystal's structure and ground state.", "Er is calculated as trivalent, with its 4f electrons held in the core, so their moment and levels are left out. Its PAW file is pslibrary's, regenerated with an added f projector that was set by agreement with VASP.", "The ground state leaves out spin–orbit coupling, which may narrow or close its gap.", "Without a U, the gap in r²SCAN+rVV10 of a compound with moments on an open d shell can be several times too narrow.", "r²SCAN+rVV10 can choose the wrong magnetic order, or give one to a crystal that really has none."], "caution": "The crystal's structure or ground state is in some doubt; see the notes after the results.", "values": {"filled_shells": {"Er 5d": {"electrons_per_atom": 2.1, "centre_eV": null, "lower_mark_eV": null, "upper_mark_eV": -0.3}, "Fe 3d": {"electrons_per_atom": 6.9, "centre_eV": -1.37, "lower_mark_eV": -1.7, "upper_mark_eV": -1.0}, "I 5p": {"electrons_per_atom": 5.3, "centre_eV": -4.33, "lower_mark_eV": -5.6, "upper_mark_eV": -3.1}}, "shares_within_0.3_eV_of_the_valence_band_top_percent": {"Er 5d": 68, "I 5p": 10, "Fe 3d": 1, "the rest": 22}, "shares_within_0.3_eV_of_the_conduction_band_bottom_percent": {"Er 5d": 72, "I 5p": 12, "Fe 3d": 1, "the rest": 15}, "shares_of_the_highest_filled_state_percent": {"Er 5d": 67, "I 5p": 12, "the rest": 21}, "shares_of_the_lowest_empty_state_percent": {"Er 5d": 69, "I 5p": 8, "the rest": 23}, "other_spins_edge_below_the_valence_band_top_eV": 0.12, "other_spins_edge_above_the_conduction_band_bottom_eV": 0.13, "top_and_bottom_have_opposite_spins": false}, "structure": {"cell": {"a": 15.222, "c": 10.556}, "sites": [["Er", "3a", 0, 0, 0], ["Er", "18f", 0.0431, 0.1555, 0.3653], ["Fe", "3b", 0, 0, 0.5], ["I", "18f", 0.0166, 0.5868, 0.1607], ["I", "18f", 0.0507, 0.1805, 0.8378]], "relaxed_in": "r²SCAN+rVV10", "starting_structure": "a calculated one from the Materials Project"}, "ground_state": {"method": "r²SCAN+rVV10", "program": "our DFT code", "energy_above_hull_meV_per_atom": 0, "magnetic_order_without_4f_moments": "ferrimagnetic", "kind_of_order_is_decided_in_this_method": false}, "notes_on_the_results": {"notes": ["Part of Er 5d lies far down, among the s bands, which pull its lower mark down to −9.3 eV, and can pull its centre too, which comes out at −3.02 eV, so neither is given as a value.", "The remaining notes are on the crystal's structure and ground state.", "The magnetic order is undecided, since the lowest states are too close to rank with confidence.", "The gap depends on the order: in r²SCAN+rVV10 and on the same k-points, another state, with opposed spins and no net moment, has a gap that is 0.07 eV wider.", "A distortion to a lower symmetry strains the crystal by up to 0.3% and shifts atoms by up to 0.06 Å, which is averaged out in the structure that is given."]}, "run_times": {"this_property": ["Our DFT code, r²SCAN+rVV10 single point with density of states (40 atoms, 48 k-points, 144-point k-mesh for the density of states, spin-polarised): 35 min on 16 vCPUs (AMD EPYC)."]}}